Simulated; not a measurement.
{"guest": "Al", "face": "Pd(100)", "about": "Al in place of Pd, from the face inwards. That bears on whether it gathers at the face of a growing film of Pd, or is buried in it.", "method": "Plane-wave PAW DFT in VASP 6.6.1, with its usual datasets at 450 eV. rev-vdW-DF2 made the structures, from the proposals of the learned potential PET-MAD. RPBE, BEEF-vdW and r²SCAN+rVV10 are single points on those, with all lengths scaled to each one's own lattice. The face is an ideal one, in a small cell with no other defect, and energies are electronic unless they say otherwise. The slab is Pd48, 9.7 Å thick with its lowest 16 atoms held, in a cell of 0.61 nm² by 23.3 Å. Its k-mesh is 3×3 for structures and 5×5 for energies, which are extrapolated from a Gaussian smearing of 0.2 eV, and have a dipole correction. The slab's runs have no spin, and each state was tested for a magnet from one start in rev-vdW-DF2. Against rev-vdW-DF2's, lengths are +1.8% in RPBE, +1.8% in BEEF-vdW, -0.3% in r²SCAN+rVV10. The guest is counted from solid Al, and the atom that it replaces from solid Pd.", "search": "One Pd atom was replaced in each of 3 of its planes. At each site, PET-MAD relaxed 32 starts up to 1.5 Å off the site, and DFT the lowest one or two that stayed within 2.4 Å of it and left the other atoms on theirs. Any structure in which whole planes of the film had slid was set aside, even if lower, since these values are for the unfaulted film. The guest may be lower between the atoms, on top of the face, or where a neighbour has filled the site, none of which is sought here, and nor is any barrier.", "known_errors": ["Our check against measurements, mostly quoted ones, had only lone atoms in pure metals, with no halogen and only two on a lattice site. It added the interstitials' zero-point energies. For the deepest H's energy against the enthalpy of solution in the bulk, in 14 cases (H), rev-vdW-DF2 was off by a mean 0.11 eV (24% of their mean size), and by 21% in the changes between them, which met our mark. The first figure is 42% in RPBE, 52% in BEEF-vdW and 23% in r²SCAN+rVV10. For the face's state against the deepest, beside the enthalpy of segregation, in 15 cases (C, S, Si and H), rev-vdW-DF2 was off by a mean 0.29 eV (23% of their mean size), and by 56% in the changes between them, which missed our mark. The first figure is 25% in RPBE, 25% in BEEF-vdW and 30% in r²SCAN+rVV10. Those on a lattice site were off by 0.70 eV (50%) and 0.75 eV (79%), against measurements that we had marked beforehand as weak.", "In random samples, the differences between a case's states and tops moved by a mean 0.01 eV (1% of their mean size) and at most 0.10 eV, in 174 cases, with two more k-points each way in rev-vdW-DF2. Lone atoms' formation energies then moved by a mean 0.01 eV (1% of their mean size) and at most 0.14 eV, in 171 cases. The Bader charges' grid wasn't tested.", "Our DFT code, a second code with its own datasets, differed on the energies between states and tops by a mean 0.02 eV (1% of their mean size) and at most 0.14 eV, in 122 cases, and in r²SCAN+rVV10 by a mean 0.02 eV (1% of their mean size) and at most 0.15 eV, in 122 cases. It didn't repeat the formation energies.", "On lattice sites, a larger slab moved those differences in rev-vdW-DF2 by a mean 0.11 eV (13% of their mean size) and at most 0.53 eV, in 18 cases, and the formation energies by a mean 0.09 eV (5% of their mean size) and at most 0.59 eV, in 20 cases.", "Between the atoms, a larger slab moved those differences in rev-vdW-DF2 by a mean 0.08 eV (4% of their mean size) and at most 0.37 eV, in 9 cases, and the formation energies by a mean 0.05 eV (4% of their mean size) and at most 0.20 eV, in 9 cases.", "With three times the starts, on the same potential, 1 of 119 states and 1 of 15 tops were new or over 0.05 eV lower."], "sites": [{"site_under_the_outermost_atoms_Å": 0.0, "the_guest_lies": "in the site", "formation_energy_eV": {"rev-vdW-DF2": -2.51, "RPBE": -2.31, "BEEF-vdW": -2.3, "r²SCAN+rVV10": -2.52, "range": "0.22 eV, 9% of their mean size", "signs": "agree"}, "energy_over_that_at_3.9_Å_eV": {"rev-vdW-DF2": 0.34, "RPBE": 0.45, "BEEF-vdW": 0.43, "r²SCAN+rVV10": 0.38, "range": "0.11 eV, 27% of their mean size", "signs": "agree"}, "in_rev-vdW-DF2": {"move_off_the_site_Å": 0.21, "height_over_the_clean_face's_outermost_atoms_Å": -0.21, "nearest_neighbours_Å": {"Pd": [2.6, 2.6, 2.6, 2.6, 2.66, 2.66, 2.66, 2.66]}, "bader_charge_e": 1.6, "largest_move_of_a_film_atom_Å": 0.12, "it_and_its_neighbours_Å": "Al 0.00 0.00 -0.21; Pd -1.95 0.00 -1.93; Pd 1.96 0.00 -1.93; Pd 0.00 1.95 -1.93; Pd 0.00 -1.95 -1.93; Pd -1.87 1.88 0.04; Pd -1.87 -1.88 0.04; Pd 1.87 -1.88 0.04; Pd 1.87 1.88 0.04"}}, {"site_under_the_outermost_atoms_Å": 1.9, "the_guest_lies": "in the site", "formation_energy_eV": {"rev-vdW-DF2": -2.96, "RPBE": -2.88, "BEEF-vdW": -2.82, "r²SCAN+rVV10": -3.02, "range": "0.20 eV, 7% of their mean size", "signs": "agree"}, "energy_over_that_at_3.9_Å_eV": {"rev-vdW-DF2": -0.11, "RPBE": -0.11, "BEEF-vdW": -0.09, "r²SCAN+rVV10": -0.11, "range": "0.02 eV, 19% of their mean size", "signs": "agree"}, "in_rev-vdW-DF2": {"move_off_the_site_Å": 0.05, "height_over_the_clean_face's_outermost_atoms_Å": -1.89, "nearest_neighbours_Å": {"Pd": [2.67, 2.67, 2.67, 2.67, 2.72, 2.73, 2.73, 2.73, 2.75, 2.75, 2.75, 2.75]}, "bader_charge_e": 1.86, "largest_move_of_a_film_atom_Å": 0.04, "it_and_its_neighbours_Å": "Al 0.00 0.00 -1.89; Pd 1.92 0.00 -0.02; Pd 0.00 -1.92 -0.02; Pd 0.00 1.92 -0.02; Pd -1.92 0.00 -0.02; Pd 1.93 -1.93 -1.94; Pd 1.93 1.93 -1.94; Pd -1.93 -1.93 -1.94; Pd -1.93 1.93 -1.93; Pd -1.92 0.00 -3.86; Pd 1.92 0.00 -3.86; Pd 0.00 -1.92 -3.86; Pd 0.00 1.92 -3.86"}}, {"site_under_the_outermost_atoms_Å": 3.9, "the_guest_lies": "in the site", "formation_energy_eV": {"rev-vdW-DF2": -2.85, "RPBE": -2.77, "BEEF-vdW": -2.73, "r²SCAN+rVV10": -2.91, "range": "0.18 eV, 6% of their mean size", "signs": "agree"}, "in_rev-vdW-DF2": {"move_off_the_site_Å": 0.0, "height_over_the_clean_face's_outermost_atoms_Å": -3.88, "nearest_neighbours_Å": {"Pd": [2.72, 2.72, 2.72, 2.72, 2.72, 2.72, 2.72, 2.72, 2.74, 2.74, 2.74, 2.74]}, "bader_charge_e": 1.82, "largest_move_of_a_film_atom_Å": 0.05, "it_and_its_neighbours_Å": "Al 0.00 0.00 -3.88; Pd 0.00 -1.92 -1.96; Pd 0.00 1.92 -1.96; Pd -1.93 0.00 -1.96; Pd 1.93 0.00 -1.96; Pd 1.92 -1.92 -3.89; Pd -1.92 -1.92 -3.89; Pd -1.92 1.92 -3.89; Pd 1.92 1.92 -3.89; Pd 1.93 0.00 -5.82; Pd -1.93 0.00 -5.82; Pd 0.00 1.93 -5.82; Pd 0.00 -1.93 -5.82"}}], "run_times": ["rev-vdW-DF2 single points on a crystal at several volumes in VASP, 2 runs (1 atoms): 364 to 374 s each on 16 vCPUs (AMD EPYC).", "RPBE single points on a crystal at several volumes in VASP, 2 runs (1 atoms): 19 to 25 s each on 16 vCPUs (AMD EPYC).", "BEEF-vdW single points on a crystal at several volumes in VASP, 2 runs (1 atoms): 225 to 347 s each on 16 vCPUs (AMD EPYC, Intel Xeon).", "r²SCAN+rVV10 single points on a crystal at several volumes in VASP, 2 runs (1 atoms): 84 to 100 s each on 16 vCPUs (AMD EPYC).", "a search with the learned potential PET-MAD, 4 runs (48 atoms): 37 to 53 s each on 16 vCPUs (AMD EPYC).", "rev-vdW-DF2 relaxation of a slab in VASP, with the learned potential PET-MAD choosing the steps, 5 runs (48 atoms): 325 to 681 s each on 16 vCPUs (AMD EPYC).", "rev-vdW-DF2 single point on a slab in VASP, with Bader's charges by critic2, 4 runs (48 atoms): 425 to 786 s each on 16 vCPUs (AMD EPYC, Intel Xeon).", "RPBE, BEEF-vdW and r²SCAN+rVV10 single points on a slab in VASP, 4 runs (48 atoms): 2,566 to 2,767 s each on 16 vCPUs (AMD EPYC, Intel Xeon).", "rev-vdW-DF2 test for spin in VASP, 4 runs (48 atoms): 971 to 1,721 s each on 16 vCPUs (AMD EPYC, Intel Xeon)."]}